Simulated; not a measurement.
{"formula": "C9H13Cl2N3O", "space_group": "P-1", "property": "refractive index and optical absorption", "method": {"name": "r²SCAN+rVV10 by independent particles, moved to HSE06's gap, without excitons, local fields, phonons or spin–orbit coupling", "program": "dft", "known_error": "In our tests on three crystals of molecules or rare-gas atoms the refractive index was 6 to 9% too high, partly because their relaxed cells are denser than the measured ones."}, "notes": ["Local fields, which are strong in a molecule or a molecular ion, would lower the index most along its bonds, and can halve the birefringence, though they hardly changed a carbonate's.", "The onsets rest on HSE06's gap, which is too narrow in such crystals, and leave out excitons, which lower a real edge and so take back much of that error, or reverse it. In our two tests, that gap lay 0.3 and 0.4 eV above the measured edge of absorption.", "Coordinates of k are in the reciprocal axes of the conventional cell.", "The remaining notes are on the crystal's structure and ground state.", "In a crystal of molecules, the gap in r²SCAN+rVV10 was typically 35 to 45% narrower than by G₀W₀ in our tests."], "values": {"refractive_index_at_long_wavelengths": 1.84, "electronic_permittivity": 3.38, "refractive_index_at_589_nm": 1.92, "refractive_index_at_589_nm_by_polarisation": {"at 26° from a": 1.62, "at 30° from c": 2.0, "at 40° from b": 2.1}, "birefringence_at_long_wavelengths": 0.406, "birefringence_at_589_nm": 0.479, "abbe_number": 12, "onset_of_direct_absorption_at_1_per_μm_eV": 2.97, "onset_above_band_gap_eV": 0.17, "onset_of_direct_absorption_at_10_per_μm_eV": 3.17, "direct_absorption_at_589_nm_per_μm": 0, "efficiency_of_an_ideal_solar_cell_0.5_μm_thick_by_direct_absorption_percent": 4.5}, "structure": {"cell": {"a": 6.871, "b": 8.851, "c": 9.906, "alpha": 70.12, "beta": 89.28, "gamma": 70.41}, "sites": [["C", "2i", 0.0309, 0.1757, 0.4993], ["C", "2i", 0.0567, 0.1827, 0.7407], ["C", "2i", 0.1018, 0.6528, 0.3095], ["C", "2i", 0.1191, 0.6639, 0.5513], ["C", "2i", 0.1188, 0.0988, 0.6445], ["C", "2i", 0.1884, 0.5741, 0.4562], ["C", "2i", 0.319, 0.4117, 0.2588], ["C", "2i", 0.34, 0.4077, 0.5007], ["C", "2i", 0.4021, 0.3262, 0.4032], ["H", "2i", -0.0356, 0.7842, 0.8654], ["H", "2i", 0.0892, 0.1073, 0.4264], ["H", "2i", 0.1249, 0.6296, 0.107], ["H", "2i", 0.1706, 0.6164, 0.8938], ["H", "2i", 0.1854, 0.6011, 0.6635], ["H", "2i", 0.19, 0.1978, 0.9141], ["H", "2i", 0.2391, 0.9729, 0.68], ["H", "2i", 0.2262, 0.8601, 0.9275], ["H", "2i", 0.3254, 0.9222, 0.0465], ["H", "2i", 0.3636, 0.3592, 0.1741], ["H", "2i", 0.4055, 0.3437, 0.6133], ["H", "2i", 0.421, 0.9451, 0.8848], ["H", "2i", 0.5147, 0.197, 0.4377], ["O", "2i", 0.1056, 0.7218, 0.916], ["N", "2i", 0.1303, 0.1172, 0.8873], ["N", "2i", 0.1749, 0.568, 0.2169], ["N", "2i", 0.2864, 0.9503, 0.9375], ["Cl", "2i", 0.3361, 0.0067, 0.232], ["Cl", "2i", 0.3487, 0.3747, 0.9033]], "relaxed_in": "r²SCAN+rVV10", "starting_structure": "a measured one from the Crystallography Open Database"}, "ground_state": {"method": "r²SCAN+rVV10", "program": "dft", "energy_above_hull_meV_per_atom": 202, "magnetic_order": "none"}, "notes_on_the_results": {"notes": ["Every transition is moved up by 0.74 eV, which makes the least direct gap 2.95 eV, as in HSE06. The band gap in HSE06 is 2.80 eV, and without phonons nothing is absorbed between the two.", "The transition across r²SCAN+rVV10's least direct gap, at a point near k = (0.2, 0.41, −0.31), is weak: its Kane energy 2|p|²/m is 0.04 eV, as a mean over polarisations. The first transition at that point whose mean Kane energy is 1 eV or more lies 1.47 eV higher.", "Some polarisation reaches 1 per μm at 2.95 eV, and each has done so by 3.62 eV. But they don't all reach it at once until 3.87 eV.", "Up to 10 eV, the mean ε₂, smoothed by 0.1 eV, has peaks of 1.1 at 3.2 eV, 3.9 at 4.5 eV, 2.7 at 5.7 eV and 1.8 at 6.8 eV.", "Sunlight (AM1.5G) offers 3.1 mA/cm² above the band gap of 2.80 eV, of which a film 500 nm thick on a mirror, with no reflection at its front, absorbs 2.0 by direct transitions. With only the radiative loss of a perfect absorber with that gap, a film's efficiency would be 4.5%."]}, "run_times": {"this_property": ["HSE06 single point with band energies (56 atoms, 24 k-points, bands at 5 k-points): 29 s on 32 vCPUs (AMD EPYC).", "r²SCAN+rVV10 single point with independent-particle optics (56 atoms, 36 k-points, 216 bands, k·p interpolation between the k-points): 34 s on 16 vCPUs (AMD EPYC).", "r²SCAN+rVV10 single point with independent-particle optics (56 atoms, 36 k-points, 1 k-point for the optics, 72 empty bands): 26 s on 16 vCPUs (AMD EPYC).", "Together these used 31 vCPU-minutes."]}}